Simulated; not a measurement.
{"formula": "InN", "space_group": "P6_3mc", "property": "a dopant's or impurity's charge states, levels and formation energy", "of": {"defect": "Au on In's site"}, "series": ["Guests on In's site in InN (P6_3mc)", "Au on In's site in different crystals"], "results": {"r²SCAN": {"method": {"name": "r²SCAN supercell at one k-point, searched from several starting structures in PBEsol, corrected for its size, and set against HSE06's band edges, with the energies of the states that are stable or nearly so from a larger supercell of 140 atoms at four k-points", "program": "VASP 6.6.1 for the supercells and the alignment of the band edges, and our DFT code for the host's permittivities, gap in HSE06 and competing phases, with our own scripts for the search, the relaxations and the size correction", "known_error": "As it's run here, against 33 measured levels of 4d and 5d metals on a site (21 in Si or Ge), this method was 0.18 eV off on average, or 14% of the gap (35% at worst), and mostly too high, where guessing mid-gap is 26% off. Any that it didn't find in the gap (5) count as at its edge. That passed our mark. For impurities of all sorts it missed our pass mark in Ge, since it lacked over a fifth of the levels and it often mistook the change from one guest to another: 29 levels were 24% of the gap off on average, and mostly too high. The tests of the method as it's run here weren't blind: the calculation, and our rules for which values count, were refined after results on those cases had been seen, though nothing was fitted to them. Formation energies were checked only for 8 interstitial 3d metals in Si, and were 0.43 eV (16%) from measured ones on average, and mostly too low.", "formation_energies": "They are VASP's, all lowered by 0.10 eV, which is our DFT code's difference from it on single points at a charge of +2, each with its own elements. That is because VASP's PAW files here are lighter. At a charge of +1 the shifted energy still lies about 0.12 eV below our DFT code's."}, "values": {"host_band_gap_in_HSE06_eV": 0.68, "stable_charges": [2, 1, 0], "further_charges_may_be_stable": true, "transition_levels": [{"charges": "+2/+1", "below_conduction_band_eV": 0.28}, {"charges": "+1/0", "above_valence_band_eV": null, "below_conduction_band_eV": null}], "formation_energy_with_fermi_level_at_valence_band_top_eV": {"+2": 4.52, "+1": 4.92, "0": null}, "formation_energy_with_fermi_level_in_mid_gap_eV": 5.2, "growth_for_these_energies": {"chemical_potentials_from_elements_at_0_K_eV": {"Au": -0.94, "In": 0.0}, "in_equilibrium_with": ["elemental In", "solid AuIn₂ from the Materials Project"]}, "unpaired_electrons": {"+2": 0, "+1": 3}}, "bader_charges": {"method": "Bader's partition of r²SCAN's density in our DFT code, on VASP's structures and spins, in units of e. They are usually much smaller than formal charges.", "by_the_cell's_charge": {"+2": {"guest": 0.47, "atom_that_it_replaces": 1.55, "nearest_neighbours": [{"element": "N", "count": 3, "mean_charge": -0.98, "in_the_perfect_crystal": -1.55}]}, "+1": {"guest": 0.7, "atom_that_it_replaces": 1.55, "nearest_neighbours": [{"element": "N", "count": 4, "mean_charge": -1.28, "in_the_perfect_crystal": -1.55}]}}}, "second_code": {"method": "Our DFT code repeated the stable states in r²SCAN as single points on VASP's structures and spins, with its own PAW files and its own energies of the elements. It then searched each for a lower electronic state, with the spin free and the atoms held. The structures, the band edges, any change in a larger supercell and any hydrogen-like estimate are taken from the first calculation, so those aren't checked.", "levels_above_valence_band": {"(+2/+1)": {"dft_eV": 0.52, "difference_as_percent_of_the_gap": 18.0}}, "formation_energy_from_the_elements_in_mid_gap": {"VASP_eV": 4.36, "dft_eV": 4.25, "difference_as_percent": -2.3}, "search_by_charge": {"+2": "It found no state more than 0.05 eV lower.", "+1": "It found no state more than 0.05 eV lower."}}}, "HSE06": {"method": {"name": "HSE06 supercell at one k-point, with the atoms relaxed from where r²SCAN left them after a search in PBEsol, and corrected for its size, with r²SCAN's changes of energy in a larger supercell of 140 atoms at four k-points", "program": "Our DFT code, after the semilocal runs in VASP 6.6.1, with our own scripts for the search, the relaxations and the size correction", "known_error": "As it's run here, against 33 measured levels of 4d and 5d metals on a site (21 in Si or Ge), this method was 0.12 eV off on average, or 10% of the gap (32% at worst), and mostly too high, where guessing mid-gap is 26% off. Any that it didn't find in the gap (6) count as at its edge. That passed our mark. For impurities of all sorts it missed our pass mark in Ge, since it lacked over a fifth of the levels and it often mistook the change from one guest to another: 30 levels were 24% of the gap off on average, and mostly too high. The tests of the method as it's run here weren't blind: the calculation, and our rules for which values count, were refined after results on those cases had been seen, though nothing was fitted to them."}, "values": {"host_band_gap_eV": 0.68, "stable_charges": [2, 1, 0], "transition_levels": [{"charges": "+2/+1", "rests_on": "a hydrogen-like model with r²SCAN's band mass", "above_valence_band_eV": 0.66, "below_conduction_band_eV": 0.02, "kind": "shallow donor"}, {"charges": "+1/0", "rests_on": "a hydrogen-like model with r²SCAN's band mass", "above_valence_band_eV": 0.68, "below_conduction_band_eV": 0.0, "kind": "shallow donor"}]}}, "DD-RSH-CAM": {"method": {"name": "DD-RSH-CAM supercell at one k-point, with the atoms relaxed from where r²SCAN left them after a search in PBEsol, and also from where the other hybrid did, and corrected for its size, with r²SCAN's changes of energy in a larger supercell of 140 atoms at four k-points", "program": "Our DFT code, after the semilocal runs in VASP 6.6.1, with our own scripts for the search, the relaxations and the size correction", "known_error": "As it's run here, against 31 measured levels of 4d and 5d metals on a site (21 in Si or Ge), this method was 0.17 eV off on average, or 13% of the gap (32% at worst), and mostly too high, where guessing mid-gap is 25% off. Any that it didn't find in the gap (6) count as at its edge. That passed our mark. It gave no value for 2 more. For impurities of all sorts it missed our pass mark in Ge, since it lacked over a fifth of the levels and it often mistook the change from one guest to another: 30 levels were 23% of the gap off on average, and mostly too high. The tests of the method as it's run here weren't blind: the calculation, and our rules for which values count, were refined after results on those cases had been seen, though nothing was fitted to them."}, "values": {"host_band_gap_eV": 0.68, "stable_charges": [2, 1, 0], "transition_levels": [{"charges": "+2/+1", "rests_on": "a hydrogen-like model with r²SCAN's band mass", "above_valence_band_eV": 0.66, "below_conduction_band_eV": 0.02, "kind": "shallow donor"}, {"charges": "+1/0", "rests_on": "a hydrogen-like model with r²SCAN's band mass", "above_valence_band_eV": 0.68, "below_conduction_band_eV": 0.0, "kind": "shallow donor"}]}}}, "formation_energy_from_the_elements_in_mid_gap": {"about": "The guest comes from its element at 0 K, and any atom that it replaces returns to its own, so no compound limits their chemical potentials. The Fermi level is in the middle of HSE06's gap, and each method has its own lowest charge there. The elements have r²SCAN's structures and magnetic orders in each method, but for weak moments and moves worth under 0.05 eV, and any change that r²SCAN found in a larger supercell is added in each. Unless it's noted otherwise, the r²SCAN and rev-vdW-DF2 values are VASP's, shifted by our DFT code's difference from it on single points in r²SCAN. The HSE06 value comes from the same code and supercells as its levels, with no dispersion forces. The rev-vdW-DF2 value comes from single points in VASP on r²SCAN's structures and spins, at each charge within 0.5 eV of the lowest in r²SCAN. HSE06's and rev-vdW-DF2's formation energies haven't been checked against measurements.", "r²SCAN": {"program": "VASP, shifted towards our DFT code", "charge": 2, "energy_eV": 4.25}, "HSE06": {"program": "our DFT code", "charge": 2, "energy_eV": 4.28, "by_charge_with_fermi_level_at_valence_band_top_eV": {"+2": 3.6}}, "rev-vdW-DF2": {"program": "VASP, shifted towards our DFT code", "charge": 2, "energy_eV": 3.72}, "agreement": {"on_the_sign": "they agree", "spread_eV": 0.56, "spread_as_percent_of_the_mean_size": 14}}, "explaining_quantities": {"about": "These are for the first supercell, and the charges that came out stable, except those whose energy is only an estimate. Each functional relaxes from the last one's structure, and stops once it's predicted to gain under 8 meV more (16 in r²SCAN, after its first step), so distances may be a few hundredths of an Å off its own minimum, or still the last one's. One k-point can split bonds that should be equal, by as much as 6% for a soft centre in a narrow gap, and so a splitting of that size doesn't show a real distortion. A guest's move off its site may be false too. Orbitals are Kohn–Sham ones at the supercell's one k-point, which misses the band edges, and count from that functional's own valence-band top with no correction for the cell's charge, so they aren't transition levels. The nearest atoms needn't all be bonded.", "host_band_edges_on_r²SCAN's_structure_with_the_mean_potentials_aligned": {"r²SCAN": {"valence_band_top_eV": 0.0, "conduction_band_bottom_eV": 0.08}, "HSE06": {"valence_band_top_eV": -0.49, "conduction_band_bottom_eV": 0.19}}, "host_static_permittivity_in_HSE06_principal_values": [12.0, 12.0, 13.5], "r²SCAN": {"moments_and_shares": "within VASP's atomic spheres", "nearest_atoms_of_the_replaced_atom_Å": {"N": [2.16, 2.16, 2.16, 2.17]}, "by_charge": {"+2": {"nearest_atoms_Å": {"N": [2.01, 2.05, 2.05, 2.86]}, "guest_off_its_site_Å": 0.75, "largest_move_of_a_host_atom_Å": 2.51, "the_cell's_moment_μB": 0, "highest_filled_orbital": {"eV": -0.07, "percent_on_the_guest": 3}, "lowest_empty_orbital": {"eV": 0.94, "percent_on_the_guest": 13}}, "+1": {"nearest_atoms_Å": {"N": [2.16, 2.16, 2.16, 2.17]}, "guest_off_its_site_Å": 0.01, "largest_move_of_a_host_atom_Å": 0.04, "the_cell's_moment_μB": 3, "moment_on_the_guest_μB": 0.73, "highest_filled_orbital": {"eV": -0.08, "percent_on_the_guest": 11}, "lowest_empty_orbital": {"eV": 0.46, "percent_on_the_guest": 34}}}}, "HSE06": {"moments_and_shares": "Hirshfeld's and Voronoi's, in our DFT code", "nearest_atoms_of_the_replaced_atom_Å": {"N": [2.16, 2.16, 2.16, 2.17]}, "by_charge": {"+2": {"nearest_atoms_Å": {"N": [2.04, 2.04, 2.1, 2.87]}, "guest_off_its_site_Å": 0.89, "largest_move_of_a_host_atom_Å": 2.43, "the_cell's_moment_μB": 0, "highest_filled_orbital": {"eV": 0.18, "percent_on_the_guest": 3}, "lowest_empty_orbital": {"eV": 1.91, "percent_on_the_guest": 4}}}}, "DD-RSH-CAM": {"moments_and_shares": "Hirshfeld's and Voronoi's, in our DFT code", "nearest_atoms_of_the_replaced_atom_Å": {"N": [2.16, 2.16, 2.16, 2.17]}, "by_charge": {"+2": {"nearest_atoms_Å": {"N": [2.04, 2.04, 2.16, 2.91]}, "guest_off_its_site_Å": 0.95, "largest_move_of_a_host_atom_Å": 2.42, "the_cell's_moment_μB": 0, "highest_filled_orbital": {"eV": 0.28, "percent_on_the_guest": 2}, "lowest_empty_orbital": {"eV": 2.19, "percent_on_the_guest": 2}}}}}, "structure": {"host": {"relaxed_in": "r²SCAN", "relaxed_by": "our DFT code", "cell": {"a": 3.547, "c": 5.722}, "sites": [["In", "2b", "1/3", "2/3", 0], ["N", "2b", "1/3", "2/3", 0.3794]], "starting_structure": "a measured one from the Crystallography Open Database"}, "defect_in_r²SCAN": {"supercell_vectors_Å": [[10.642, 0.0, 0.0], [5.321, 9.217, 0.0], [0.0, 0.0, 11.444]], "the_16_nearest_atoms_from_the_guest_by_charge_Å": {"+2": [["N", 0.97, -0.54, 1.67], ["N", -1.41, -1.45, -0.38], ["N", 0.52, 1.95, -0.38], ["N", 0.56, -0.36, 2.78], ["In", -1.3, 2.81, 0.37], ["In", -3.08, -0.32, 0.37], ["In", 0.54, 1.75, -2.54], ["In", -1.27, -1.38, -2.54], ["N", 0.56, -0.35, -3.13], ["N", -3.05, 1.73, -0.29], ["In", 2.31, -1.37, -2.34], ["In", 2.33, 2.75, 0.38], ["In", -1.22, -3.42, 0.39], ["N", -1.27, 2.74, 2.55], ["N", -3.03, -0.31, 2.55], ["In", 0.51, 2.01, 3.39]], "+1": [["N", 1.79, -1.01, -0.68], ["N", 0.02, 2.05, -0.69], ["N", -1.78, -1.03, -0.68], ["N", 0.01, -0.01, 2.17], ["In", 1.77, -1.02, -2.88], ["In", 0.0, 2.03, -2.88], ["In", -1.77, -1.02, -2.88], ["In", 0.0, 2.07, 2.86], ["In", -1.8, -1.04, 2.86], ["In", 1.8, -1.04, 2.86], ["In", -3.56, 0.03, 0.02], ["In", -1.75, -3.1, 0.02], ["In", -1.78, 3.08, 0.02], ["In", 1.78, -3.09, 0.02], ["N", 0.0, -0.01, -3.57], ["In", 1.81, 3.07, 0.02]]}}}, "notes": {"on all the methods": ["Charges from +2 to −2 were calculated, in a supercell of 72 atoms whose images lie 10.6 Å apart. There, at one mean-value k-point, away from Γ, VASP relaxed 58 defect structures with PBEsol, and then, with r²SCAN, the best at each charge that the defect held. A relaxation stops, often at its first step in the second functional, once it is predicted to gain under 4 meV more in the first or 8 meV in the second (16 after its first step), and that gain is counted. One that runs out of steps may have up to 50 meV left. The size correction (after Kumagai and Oba) uses a static permittivity of 12.0 to 13.5 by axis, from our DFT code's perturbation theory with HSE06. That permittivity may not be converged. Of the structures in PBEsol, 20 began from random distortions, at charges of +2, +1 and 0. Where PBEsol left other forms near the best there, the lowest few were relaxed in r²SCAN too. Last, ten in PBEsol began from the best structure of a nearby charge. That stage found no clearly lower state that is counted.", "An electron that might trap itself beside it wasn't sought.", "Only the nearest neighbours are listed, so longer bonds may be left out.", "Every value leaves out spin–orbit coupling. It is strong in the 5d shell of Au, so any level or spin that involves that shell is less sure.", "The host was relaxed with its symmetry kept. On a coarser k-mesh that both codes took, VASP's gap with the supercell's PAW files differs from our DFT code's in HSE06 by −0.010 eV (−1.4%), and in DD-RSH-CAM by +0.002 eV (+0.3%).", "DD-RSH-CAM's share of exact exchange comes from the electronic permittivity in HSE06, since r²SCAN nearly closes the gap, and wasn't made self-consistent. Fitted to the screening in the random-phase approximation on r²SCAN's bands, its inverse range is 1.35 Å⁻¹.", "The search can still miss a lower structure. In 91 settled defects of a random sample, twelve further random starting structures at each charge that they held lowered the least energy at some Fermi level by over 0.1 eV in 11, in r²SCAN's first supercell. The median of those falls was 0.4 eV (17% of the gap), and the largest 1.9 eV. Counting unstable charges too, 27 of 424 states fell by over 0.1 eV. This record's values include no such further random structures.", "To scale any error here, 0.1 eV is 15% of this crystal's gap in HSE06. The tests and other runs of ours that the methods' notes cite mostly used earlier builds of the programs."], "on r²SCAN": ["Aligned by the mean electrostatic potential, HSE06's valence-band top lies 0.49 eV below r²SCAN's, and its conduction-band bottom 0.11 eV above r²SCAN's, whose gap is 0.08 eV with the supercell's settings. Unless it is said below, a deep level stays put while those edges move, so its depth changes by that edge's shift.", "With r²SCAN, VASP also relaxed the states that are stable or nearly so in a larger supercell, of 140 atoms whose images lie 13.6 Å apart, and corrected them likewise. That changed their energies by +0.07 eV at +2, +0.02 eV at +1 and +0.14 eV at 0. In that cell they and the perfect crystal were last relaxed with four k-points in place of one, which by itself changed their energies by up to 0.03 eV. The results include those changes, while the structures are the first cell's. Any other charge takes the change of the nearest one that was repeated. Counting from the valence-band top, the first cell alone gave (+2/+1) at 0.46 eV; (+1/0) not settled.", "The level (+1/0) isn't given: a further electron may well be held like the one before it, but this method can't show how deeply. It isn't known whether the defect can turn negative.", "At a charge of +1, with three unpaired electrons and 84% of the atoms' spin on one Au and four N, it has 4 N at 2.16 Å, where In had 4 N at 2.16 Å. At a charge of +2, it has 3 N at 2.01 to 2.05 Å, where In had 4 N at 2.16 Å (of which 1 N is now 2.86 Å away), and lies 0.7 Å off the site, and one N atom has moved 2.5 Å off its site, and two N have formed a bond of 1.19 Å.", "By these energies the crystal can't form from N₂ at 1000 K and 1 bar (−1.03 eV for N), so the growth that needs the least of that gas is taken, whether or not it is the best.", "Where Au has a partly filled d or f shell, its levels are less sure, since r²SCAN misplaces such a shell.", "These further numbers aren't settled. By r²SCAN's own states, at +2, +1, 0, −1 and −2, (+1/0) lies 0.16 eV inside the conduction band.", "These numbers aren't settled, and are only for information. With the Fermi level at the valence-band top, the formation energy came out at 5.59 eV or less at a charge of 0. A bound isn't a run's energy, but that of the next charge with a weakly bound carrier added.", "With the Fermi level at the valence-band top, the formation energy is 7.00 eV at a charge of −1 and 8.79 eV at −2. By these runs those charges are never stable, and in a larger cell the defect may not keep them.", "The level (+2/+1) lies inside r²SCAN's own valence band, and would leave the gap if it moved with that edge to HSE06's.", "The chemical potentials rest on energies at 0 K in r²SCAN, by our DFT code, of the elements, the host and any competing phases, each relaxed within its symmetry and searched for lower magnetic states in small cells. Those phases were picked from lists of known and predicted crystals by earlier calculations and learned potentials' estimates, so one may have been missed. Unmeasured cells that seem to be only the host with a little of the guest weren't counted."], "on HSE06": ["Our DFT code then relaxed the perfect cell and eight of the defect's structures in HSE06, on the same lattice. The perfect cell's atoms hardly moved. The valence-band top and the gap of 0.68 eV are HSE06's by our DFT code for the crystal's own cell, whose atoms were relaxed likewise, but on a k-mesh and with its symmetry kept. That hardly changed the gap.", "At each structure's end our DFT code searched for a lower electronic state, with the net spin free. The atoms were held in that search, so it can miss a state that is lower only once they have moved. At a charge of 0 the state that counts is that search's, with opposed moments and no net spin, and lies 0.24 eV below the state with no net spin from which the search began, which is part of its gain on relaxing.", "With r²SCAN, VASP also relaxed the states that are stable or nearly so in a larger supercell, of 140 atoms whose images lie 13.6 Å apart, and corrected them likewise. That changed their energies by +0.07 eV at +2, +0.02 eV at +1 and +0.14 eV at 0. In that cell they and the perfect crystal were last relaxed with four k-points in place of one, which by itself changed their energies by up to 0.03 eV. HSE06 wasn't run in that cell, and its energies at those charges are given the same changes. Any other charge takes the change of the nearest one that was repeated.", "As the Fermi level rises through the gap, the defect's charge goes from +2 to +1, then 0. (+2/+1) is shallow: no deeper state of its electron was found, and a hydrogen-like model with a calculated band mass of 0.062 free-electron masses binds it by roughly 0.021 eV. (+1/0) is shallow: no deeper state of its electron was found, and a hydrogen-like model with a calculated band mass of 0.062 free-electron masses binds it by under 0.01 eV. No negative state was found to be stable in the gap (though the crossing (+2/−1) lies only 0.20 eV inside the conduction band).", "Counting from the valence-band top, the study from r²SCAN's energies, in the same gap, has (+2/+1) at 0.40 eV; (+1/0) not settled.", "At a charge of +2, it has 3 N at 2.04 to 2.10 Å, where In had 4 N at 2.16 Å (of which 1 N is now 2.87 Å away), and lies 0.9 Å off the site, and one N atom has moved 2.4 Å off its site, and two N have formed a bond of 1.14 Å.", "At a charge of 0 it can rearrange, but the best such structure that was found misses being stable by 0.17 eV where it comes nearest: it has 4 N at 2.09 to 2.48 Å, where In had 4 N at 2.16 Å, and lies 0.4 Å off the site.", "The defect's own relaxation in HSE06 gained 0.14 eV at +2, 0.01 eV at +1, 0.32 eV at 0, 0.05 eV at −1 and 0.03 eV at −2.", "Where Au has a partly filled d or f shell, its levels are less sure, since its starting structures and spins come from semilocal functionals, and a hybrid too can misplace such a shell. No search was made for a distortion that traps its electron on the host's atoms, and one so light is taken to stay free.", "A shallow level's depth isn't the hybrid's own, since the model takes the mass and permittivity that the study in r²SCAN used.", "With so narrow a gap in r²SCAN the bands are far from parabolic, so the band mass is rough, and so is a shallow level's depth."], "on DD-RSH-CAM": ["Our DFT code then relaxed the perfect cell and nine of the defect's structures in DD-RSH-CAM, on the same lattice. The perfect cell's atoms hardly moved. The valence-band top and the gap of 0.68 eV are DD-RSH-CAM's by our DFT code for the crystal's own cell, whose atoms were relaxed likewise, but on a k-mesh and with its symmetry kept. That hardly changed the gap. DD-RSH-CAM's share of exact exchange falls from 100% at short range to 14% at long range, which is the inverse of the crystal's electronic permittivity, and is half way between at 0.4 Å.", "At each structure's end our DFT code searched for a lower electronic state, with the net spin free. The atoms were held in that search, so it can miss a state that is lower only once they have moved. For the states that count it found none more than 0.03 eV lower.", "At a charge of 0 the defect was also relaxed from the structure and spin that it has in HSE06, which gave no clearly lower state that it holds tightly.", "With r²SCAN, VASP also relaxed the states that are stable or nearly so in a larger supercell, of 140 atoms whose images lie 13.6 Å apart, and corrected them likewise. That changed their energies by +0.07 eV at +2, +0.02 eV at +1 and +0.14 eV at 0. In that cell they and the perfect crystal were last relaxed with four k-points in place of one, which by itself changed their energies by up to 0.03 eV. DD-RSH-CAM wasn't run in that cell, and its energies at those charges are given the same changes. Any other charge takes the change of the nearest one that was repeated.", "As the Fermi level rises through the gap, the defect's charge goes from +2 to +1, then 0. (+2/+1) is shallow: no deeper state of its electron was found, and a hydrogen-like model with a calculated band mass of 0.062 free-electron masses binds it by roughly 0.021 eV. (+1/0) is shallow: no deeper state of its electron was found, and a hydrogen-like model with a calculated band mass of 0.062 free-electron masses binds it by under 0.01 eV. No negative state was found to be stable in the gap (though the crossing (+2/−1) lies only 0.44 eV inside the conduction band).", "Counting from the valence-band top, the study from r²SCAN's energies, in HSE06's gap of 0.7 eV, has (+2/+1) at 0.40 eV; (+1/0) not settled. That puts (+2/+1) 0.28 eV below HSE06's conduction-band bottom.", "At a charge of +2, it has 3 N at 2.04 to 2.16 Å, where In had 4 N at 2.16 Å (of which 1 N is now 2.91 Å away), and lies 0.9 Å off the site, and one N atom has moved 2.4 Å off its site, and two N have formed a bond of 1.12 Å.", "The defect's own relaxation in DD-RSH-CAM gained 0.27 eV at +2, 0.04 eV at +1, 0.25 eV at 0, 0.10 eV at −1 and 0.03 eV at −2.", "Where Au has a partly filled d or f shell, its levels are less sure, since its starting structures and spins come from semilocal functionals, and a hybrid too can misplace such a shell. No search was made for a distortion that traps its electron on the host's atoms, and one so light is taken to stay free.", "A shallow level's depth isn't the hybrid's own, since the model takes the mass and permittivity that the study in r²SCAN used.", "With so narrow a gap in r²SCAN the bands are far from parabolic, so the band mass is rough, and so is a shallow level's depth."]}, "run_times": ["HSE06 single point, with a search for lower states, in our DFT code (72 atoms): 283 s on 8 vCPUs (AMD EPYC).", "HSE06 relaxation, with a search for lower states, in our DFT code, 9 runs (72 atoms): 118 to 7,963 s each on 8 vCPUs (AMD EPYC, Intel Xeon).", "HSE06 band edges of the host in our DFT code (4 atoms): 7 s on 16 vCPUs (AMD EPYC).", "HSE06 relaxation of the host's own cell in our DFT code (4 atoms): 11 s on 8 vCPUs (AMD EPYC).", "DD-RSH-CAM single point, with a search for lower states, in our DFT code (72 atoms): 389 s on 8 vCPUs (AMD EPYC).", "DD-RSH-CAM relaxation, with a search for lower states, in our DFT code, 10 runs (72 atoms): 257 to 16,459 s each on 8 vCPUs (AMD EPYC, Intel Xeon).", "DD-RSH-CAM band edges of the host in our DFT code, 2 runs (4 atoms): 10 to 19 s each on 16 vCPUs (AMD EPYC, Intel Xeon).", "DD-RSH-CAM relaxation of the host's own cell in our DFT code (4 atoms): 12 s on 8 vCPUs (AMD EPYC).", "HSE06 single point of a reference in our DFT code, 2 runs (1 atoms): 24 to 36 s each on 8 vCPUs (AMD EPYC).", "r²SCAN single point, with a search for lower states, in our DFT code, 3 runs (72 atoms): 39 to 401 s each on 8 vCPUs (AMD EPYC, Intel Xeon).", "r²SCAN single point of a reference in our DFT code, 2 runs (1 atoms): 5 to 6 s each on 8 vCPUs (AMD EPYC, Intel Xeon)."]}